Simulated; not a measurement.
{"formula": "Pb5ZrTi4O15", "space_group": "Cmm2", "property": "point defect", "of": {"defect": "Pb vacancy", "site": ["Pb", "2a", 0, 0, 0]}, "method": {"name": "DD-RSH-CAM supercell at one k-point, with the atoms held where r²SCAN left them after a search in PBEsol, and corrected for its size", "program": "VASP 6.6.1, with our DFT code for the band gap and the permittivities, and pydefect 0.10.1 for the correction"}, "notes": ["At a charge of 0 or above, the vacancy's holes can bond the anions around it in many ways. So further starting structures brought those anions together, or moved one towards the empty site. The most promising new structures, if any, were also relaxed in r²SCAN, and count where it finds them clearly lower. A still lower one isn't ruled out.", "Only the nearest neighbours are listed, so longer bonds may be left out.", "The remaining notes are on the crystal's structure and ground state.", "The gap in r²SCAN is typically 20 to 30% too narrow, by our tests."], "caution": "Some of these results are doubtful; see the notes after them.", "values": {"host_band_gap_eV": 3.92, "stable_charges": null, "transition_levels": [{"charges": "+4/0", "above_valence_band_eV": null, "below_conduction_band_eV": null}, {"charges": "0/-2", "above_valence_band_eV": 0.46, "below_conduction_band_eV": 3.46}]}, "structure": {"cell": {"a": 5.526, "b": 27.645, "c": 4.381}, "sites": [["Pb", "2a", 0, 0, 0], ["Pb", "4e", 0, 0.2004, -0.0056], ["Pb", "4e", 0, 0.3974, 0.9962], ["Zr", "2b", 0, 0.5, 0.4433], ["Ti", "4e", 0, 0.1025, 0.4478], ["Ti", "4e", 0, 0.2991, 0.4461], ["O", "2b", 0, 0.5, 0.8924], ["O", "4c", 0.25, 0.25, 0.3507], ["O", "4e", 0, 0.103, 0.8459], ["O", "4e", 0, 0.2997, 0.8443], ["O", "8f", 0.2403, 0.0529, 0.3517], ["O", "8f", 0.2484, 0.3485, 0.3477]], "relaxed_in": "r²SCAN", "starting_structure": "a calculated one from the Materials Project"}, "ground_state": {"method": "r²SCAN", "program": "our DFT code", "energy_above_hull_meV_per_atom": 10, "magnetic_order": "none"}, "notes_on_the_results": {"notes": ["Charges from +4 to −2 were calculated, in a supercell of 100 atoms whose images lie 10.4 Å apart. There, at one mean-value k-point, away from Γ, VASP relaxed 39 defect structures with PBEsol, and then, with r²SCAN, the best at each charge that the defect held. A relaxation stops, often at its first step in the second functional, once it is predicted to gain under 4 meV more in the first or 8 meV in the second, and that gain is counted. One that runs out of steps may have up to 50 meV left. The size correction (after Kumagai and Oba) uses a static permittivity of 19 to 84 by axis. Of three sites it is on the one that is lowest at a charge of −2, by 0.22 and 0.29 eV in PBEsol. Its other charges were started only there, and on another site its levels may differ.", "VASP then ran DD-RSH-CAM on six of the defect's structures and on the perfect cell, with the atoms held. Those are the states that were stable in r²SCAN or might become so, and the hybrid hasn't tested any other charge. The valence-band top is the perfect cell's highest level, moved by r²SCAN's step from its k-point to the true top, and the gap of 3.9 eV is DD-RSH-CAM's by our DFT code. These values leave out spin–orbit coupling, which narrows the ground state's gap by 0.03 eV. DD-RSH-CAM's share of exact exchange falls from 100% at short range to 17% at long range, which is the inverse of the crystal's electronic permittivity, and is half way between at 0.3 Å. Where a band edge is made of d levels whose shell isn't full, DD-RSH-CAM's gap can be far too wide: by 1 to 3 eV in the monoxides from MnO to NiO (Liu et al., 2020, J. Phys.: Condens. Matter 32, 015502). In our tests it is 0.7 eV too wide in TiO₂, whose shell is empty, and in LiCoO₂, whose cobalt has no moment, it is 6.5 eV where HSE06 gives 4.2.", "As the Fermi level rises through the gap, the defect's charge seems to go from +4 to 0, then −2. (+4/0) isn't settled: at a charge of +3, its electron might trap itself in so polar a crystal, and no distortion that would trap it was calculated. Whatever that state's energy, the charges +4 and +2 cross 0.57 eV above the valence-band top and 3.34 eV below the conduction-band bottom. The charge of 0 may not be stable at all, since the state at a charge of +3 may lie lower. (0/−2) lies 0.46 eV above the valence-band top and 3.46 eV below the conduction-band bottom. It takes more than one electron at once (negative U), and there the charge −1 lies 0.28 eV higher.", "Counting from the valence-band top, the study from r²SCAN's energies, in HSE06's gap of 3.2 eV, has (0/−2) at 0.12 eV. That puts (0/−2) 3.08 eV below HSE06's conduction-band bottom.", "At a charge of −2, its 8 nearest O (at first 2.50 to 2.93 Å away) move about 0.15 Å outwards. At a charge of 0, its 8 nearest O (at first 2.50 to 2.93 Å away) move by 0.1 to 0.7 Å outwards. At a charge of +4, one O atom nearby moves 2.5 Å, into the empty site, and then has 2 O at 1.47 Å.", "At a charge of +4, DD-RSH-CAM leaves a force of 2.4 eV/Å, net of any in the perfect cell, on an atom, so that state might gain up to some tenths of an eV by relaxing.", "These further numbers aren't settled. By DD-RSH-CAM's own states, at +4, +2, +1, 0, −1 and −2, (+4/0) lies 0.41 eV above the valence-band top."], "on_the_method": {"known_error": "This sort of defect wasn't checked systematically, but donors' levels deeper than 0.1 eV were 0.4 eV from measured ones on average, and anion vacancies' 0.2 eV."}}, "run_times": {"this_property": ["Our DFT code, r²SCAN DFPT permittivity and Born charges with their ground state (25 atoms, 30 k-points, further k-points of its own for the field's response): 47 s on 16 vCPUs (AMD EPYC).", "Our DFT code, RPA@r²SCAN dielectric matrix at one q-point with its ground state (25 atoms, 6 k-points, 1,396 empty bands, 150 eV screening cutoff): 2.6 min on 16 vCPUs (AMD EPYC).", "Our DFT code, DD-RSH-CAM single point (25 atoms, 30 k-points): 2.3 min on 16 vCPUs (AMD EPYC).", "Our DFT code, DD-RSH-CAM's screened stand-in single point with band energies (25 atoms, 30 k-points, bands at 4 k-points): 4.0 min on 16 vCPUs (AMD EPYC).", "Our DFT code, r²SCAN single point (25 atoms, 30 k-points): 22 s on 4 vCPUs (AMD EPYC).", "Our DFT code, HSE06 single point with band energies (25 atoms, 30 k-points, bands at 4 k-points): 4.1 min on 16 vCPUs (AMD EPYC).", "Our DFT code, r²SCAN single point with band energies (25 atoms, 72 k-points, bands at 4 k-points): 44 s on 4 vCPUs (AMD EPYC).", "Our DFT code, r²SCAN DFPT Γ-point phonons, permittivity and Born charges with their ground state (25 atoms, 30 k-points, further k-points of its own for the field's response): 2.4 min on 16 vCPUs (AMD EPYC).", "Our DFT code, r²SCAN DFPT Γ-point phonons with their ground state (25 atoms, 100 k-points): 3.1 min on 16 vCPUs (AMD EPYC).", "pydefect, finite-size charge corrections, 48 runs: 2 to 10 s each on 4 vCPUs (AMD EPYC), summing to 2.6 min.", "Its runs, timed or not, include those on the perfect crystal, and the semilocal search for the defect's structures."]}}